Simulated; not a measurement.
{"formula": "Mg2CuGa2", "space_group": "C2/m", "property": "Bader charges", "method": {"name": "r²SCAN, with Bader's analysis of the density", "program": "our DFT code", "known_error": "In our tests on over 100 crystals, our DFT code's and VASP's mean charges of an element differed by 0.01 e in the median, and by about 0.3 e at most, in perchlorates, where our DFT code's match a calculation with all the electrons."}, "notes": ["Sites are numbered by element in the order of the structure's list, and are given only where an element's atoms differ by 0.05 e or more.", "A Bader charge is not an oxidation state: in a salt it's usually smaller, and in an alloy it also counts how the atoms share the space.", "Our own script averages the atoms' charges, and gives any maximum of the density on a bond between two like atoms of a non-metal or metalloid to those atoms.", "Electrons between the atoms, as in an electride, count as an atom's unless the density has a maximum there."], "values": {"mean_charges_e": {"Mg": 1.56, "Cu": -0.92, "Ga": -1.1}, "charges_of_unlike_sites_e": {"Ga1": -0.65, "Ga2": -1.55}, "mean_basin_volumes_Å3": {"Mg": 6.9, "Cu": 20.4, "Ga": 26.8}}, "structure": {"cell": {"a": 9.713, "b": 4.171, "c": 9.633, "beta": 116.02}, "sites": [["Mg", "4i", 0.0065, 0, 0.3304], ["Mg", "4i", 0.1832, 0, 0.1047], ["Cu", "4i", 0.2801, 0, 0.6574], ["Ga", "4i", 0.3514, 0, 0.4329], ["Ga", "4i", 0.4737, 0, 0.1173]], "relaxed_in": "r²SCAN", "starting_structure": "a calculated one from the Alexandria database"}, "ground_state": {"method": "r²SCAN", "program": "our DFT code", "energy_above_hull_meV_per_atom": 39, "magnetic_order": "none"}, "run_times": {"this_property": ["Our DFT code, r²SCAN single point with Bader charges (10 atoms, 540 k-points): 16 s on 16 vCPUs (AMD EPYC)."]}}